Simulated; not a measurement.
{"formula": "Ca2Ir2Sn", "space_group": "C2/c", "property": "electric field gradients and quadrupole couplings", "method": {"name": "r²SCAN", "program": "dft", "known_error": "These runs use's own PAW data, which differ from the ground state's."}, "notes": ["The gradients are for atoms at rest. Vzz is the tensor's principal value of largest size. A coupling is the size of eQVzz/h, for the isotope's tabulated quadrupole moment Q (Stone, IAEA, INDC(NDS)-0833, 2021).", "Spin–orbit coupling is left out, which can move the gradients at and beside Ir and Sn. In our tests it moved some heavy elements' by next to nothing, and Bi's in Bi₂Se₃ by over half."], "caution": "Some of these results are doubtful; see the notes after them.", "structure": {"cell": {"a": 10.092, "b": 5.762, "c": 7.932, "beta": 103.63}, "sites": [["Ca", "8f", 0.1461, 0.1428, 0.1446], ["Ir", "8f", 0.1429, 0.3445, 0.5101], ["Sn", "4e", 0, 0.6087, 0.25]], "relaxed_in": "r²SCAN", "starting_structure": "a calculated one from the Open Quantum Materials Database"}, "values": {"sites": {"Ca": {"Vzz_1e21_V_per_m2": 3.69, "asymmetry": 0.71, "isotope": "43Ca", "quadrupole_coupling_size_MHz": 3.64, "highest_NQR_line_MHz": 0.738}, "Ir": {"Vzz_1e21_V_per_m2": -14.5, "asymmetry": 0.69, "Vzz_axis": "towards a neighbouring Ir", "isotope": "191Ir", "quadrupole_coupling_size_MHz": 285, "highest_NQR_line_MHz": 154}, "Sn": {"Vzz_1e21_V_per_m2": -18.9, "asymmetry": 0.24}}}, "ground_state": {"method": "r²SCAN", "program": "dft", "energy_above_hull_meV_per_atom": 0, "magnetic_order": "none"}, "notes_on_the_results": {"notes": ["By Löwdin's projections in the DFT code, Ir's d orbitals hold 8.20 electrons, and dxy + dx²−y² − (dxz + dyz)/2 − dz² is +0.33, with z along the axis of Vzz. These counts move charge from anions to cations, so they compare only between sites with like neighbours, and to about 0.03 electron. A positive imbalance makes Vzz more positive, but uneven p orbitals, which aren't counted, often outweigh it.", "The gradient at Ir is less sure than the known error says.", "At Ca and Sn, a coarser mesh of k-points may change the gradient by up to a quarter, or by 0.04 × 10²¹ V/m² where it is small."]}, "run_times": {"this_property": ["r²SCAN single point with electric field gradients (10 atoms, 1,764 k-points): 39 s on 16 vCPUs (Intel Xeon).", "r²SCAN single point with electric field gradients on a coarser k-mesh as a check (10 atoms, 810 k-points): 2.9 min on 4 vCPUs (Intel Xeon).", "r²SCAN single point (10 atoms, 400 k-points): 14 s on 16 vCPUs (AMD EPYC).", "Together these used 26 vCPU-minutes."]}}